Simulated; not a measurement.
{"formula": "Ti3O", "space_group": "P-31c", "property": "dilute substitutional solute", "of": {"solute": "Co"}, "method": {"name": "r²SCAN supercell, relaxed in a fixed cell and corrected for its strain", "program": "dft", "known_error": "In pure non-magnetic metals, plain r²SCAN missed 22 measured heats of solution by 0.13 eV on average and up to 0.5, 32 changes of volume by 0.6 Å³ and up to 3.8, with transition metals' the worst, and 18 bindings with a vacancy by 0.07 eV and up to 0.2, and all three heats at saturation were 0.3 to 0.7 eV too high; no compound was checked."}, "notes": ["One atom of Co took the place of one of Ti or O in a supercell of 64 atoms that repeats every 9.5 Å, and the atoms were relaxed in the fixed cell. Each of three unlike sites was calculated.", "An element's sites are numbered in the order in which the structure lists them.", "The remaining notes are on the crystal's structure and ground state.", "A real form can lie above another if it is made at high pressure or temperature. DFT can also misrank two forms, as r²SCAN puts rutile above anatase, and hcp Co above bcc."], "caution": "The crystal's structure or ground state is in some doubt; see the notes after the results.", "structure": {"cell": {"a": 5.133, "c": 9.467}, "sites": [["Ti", "12i", -0.0066, 0.3273, 0.6174], ["O", "2a", 0, 0, 0.25], ["O", "2c", "1/3", "2/3", 0.25]], "relaxed_in": "r²SCAN", "starting_structure": "a measured one from the Crystallography Open Database"}, "values": {"replaces": "Ti", "heat_of_solution_from_its_element_eV": 1.45, "chemical_potential_of_the_replaced_atom_for_that_heat_from_its_element_eV": -0.14, "heat_of_solution_at_saturation_eV": 2.13, "change_of_volume_Å3_per_solute_atom": -1.5, "solute_moment_μB": 1.6}, "ground_state": {"method": "r²SCAN", "program": "dft", "energy_above_hull_meV_per_atom": 6, "magnetic_order": "none"}, "notes_on_the_results": {"notes": ["Its heat of solution on Ti is 1.45 eV, counted from ferromagnetic fcc Co (space group Fm-3m, lower in r²SCAN than its usual form). That is for the growth of the host that favours the solute most, with a chemical potential, counted from the element at 0 K, of −0.14 eV for Ti, in equilibrium with solid Ti₂O (structure by analogy). The heat would be 1.61 eV on O1 and 1.72 eV on O2, in the growth that favours each. So those differences needn't be site preferences. The Co prefers the site of Ti to that of O1 by 0.47 eV where the host is grown poorest in Ti, and the site of Ti to that of O1 by 0.05 eV where it is poorest in O. At saturation the heat on Ti is 2.13 eV, with chemical potentials, counted from the elements at 0 K, of −0.67 eV for Co and −0.14 eV for Ti, in equilibrium with solid Ti₂O (structure by analogy) and solid TiCo from the Materials Project. That heat depends on how stable solid Ti₂O really is, for which only a predicted structure was used. The higher the heat at saturation, the less dissolves. r²SCAN puts the magnetic metal Co too low in energy beside many of its compounds, so a heat that is counted from it may be some tenths of an eV too high, above all where the solute loses its moment.", "With the Co on Ti, relaxing moves the nearest atoms: 2 O by 0.13 Å outwards. The Co ends 0.55 Å off the site, and as nearest neighbours has 5 Ti at 2.37 to 2.81 Å and 2 O at 2.64 to 2.69 Å. By the cell's stress and the host's bulk modulus, each atom of Co would shrink the crystal by 1.5 Å³, or 11% of a mean atom's volume. The Co has a moment of 1.58 μB. A real solute's may fluctuate or be screened, which this calculation can't show, and its size and heat depend on it. The cell has a net moment of 1.91 μB, along the solute's.", "On O1 the Co would change the volume by +9.1 Å³, ends 1.21 Å off the site, has next to no moment, and has 3 Ti at 2.00 to 2.23 Å. On O2 it would change the volume by +8.8 Å³, ends 1.26 Å off the site, has next to no moment, and has 3 Ti at 2.00 to 2.24 Å.", "No site between the atoms was calculated. Each cell was relaxed again after the Co had been pushed 0.3 Å off its place, so that no symmetry could hold it. That lowered the cell's energy by 0.65 eV for the lone Co on O1 and 0.77 eV for the lone Co on O2, and the results above are for those forms. A lower form may still have been missed. Zero-point motion and the entropy of vibrations are left out.", "The remaining notes are on the crystal's structure and ground state.", "The crystal lies 6 meV per atom above another structure of this formula, one from our own calculations in space group Cmmm."]}, "run_times": {"this_property": ["Choice of a supercell: 3 s on 16 vCPUs (Intel Xeon).", "r²SCAN single point (16 atoms, 864 k-points): 36 s on 4 vCPUs (Intel Xeon 6975P-C).", "r²SCAN single point, 11 runs: from 15 s (16 atoms, 864 k-points) to 7.0 min (64 atoms, 6×6×6 k-mesh) on 16 vCPUs (AMD EPYC), summing to 34 min.", "r²SCAN single point (64 atoms, 6×6×6 k-mesh, spin-polarised): 10 min on 32 vCPUs (AMD EPYC).", "r²SCAN relaxation in a fixed cell, 20 runs (64 atoms, 3×3×3 k-mesh): from 46 s (5 steps) to 22 min (spin-polarised, 19 steps) on 16 vCPUs (AMD EPYC), summing to 2.1 h.", "Together these used 48 vCPU-hours.", "Its runs, timed or not, include those on the perfect crystal, but not any shared ones behind its elements' energies and its competing phases."]}}